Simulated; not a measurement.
{"material": "amorphous SiO₂/largely crystalline HfO₂ with an oxide layer of 50% Ca and 50% Sm", "family": "dipole layers between amorphous silica and largely crystalline hafnia", "design": {"dopant": "Sm", "codopant": "Ca", "share": 50}, "added_cations_1e14_per_cm2": {"Ca": 3.63, "Sm": 3.63}, "method": "Learned potentials made this structure. NEP89 quenched the two films, and PET-MAD relaxed them, and then, with every mass set to 25 u, melted the middle of the stack at 5000 K, held it at 3200 K for 4.5 ps, cooled it to 1400 K in 9 ps and then to 100 K, and relaxed it. r²SCAN in our DFT code at 500 eV (PAW, Γ point, dipole correction) then relaxed it for up to 12 steps, towards 0.12 eV/Å. Atoms tagged 0 stayed where the potentials put them, and those tagged 2 moved as one body. The undoped stacks' and crystalline oxides' values were calculated beforehand in our DFT code, with the same PAW files. A threshold shift is the vacuum step of a blank, which is the same stack with a layer of HfO₂, less this stack's. The learned potential is poor for open 4f shells, so it melted Y in place of Sm, and only the DFT relaxation tells the two apart. There Sm is trivalent, with its 4f electrons held in the core, so their levels are left out of the gap.", "check_against_measurements": "This method missed its check: for six elements, differences between mean shifts were 0.32 V off, where 0.25 was allowed and predicting no change gives 0.44. That supports a large change's direction, and not its size. The other quantities are unchecked. No measured shift was compared for Ca. No measured shift was compared for Sm.", "limits": "There is no silicon channel, gate metal or fixed charge, and the layer was put at the interface by hand. The potentials have no explicit long-range electrostatics. PET-MAD's energies favour large dipoles more than r²SCAN's do, so it probably exaggerates differences between layers. The slab's free faces can set its gap. The melt's height is fixed by an assumed volume for each oxide, which the added thickness mostly repeats.", "note": "This is one small glass. Its step scatters from glass to glass by 0.6 to 1.2 V, depending on the layer, so only the mean of many is a prediction. A state's shares are as our DFT code divides it among the atoms, and another division would give other shares.", "caution": "Some of these results are doubtful; see the notes after them.", "zero_of_the_shifts": "The blank only adds HfO₂ to HfO₂, which should shift nothing, yet its vacuum step lies 0.26 ± 0.05 V from that of the stack with no layer, for an unknown cause. So the zero of these shifts is unsure by about that much, and those from the blank were mostly more negative than the measured ones.", "threshold_shift_of_all_cells_V": {"mean": -0.645, "standard_error": 0.078, "cells": 128, "mean_from_the_stack_with_no_layer": -0.38}, "r2SCAN": {"vacuum_step_hafnia_less_silica_eV": 0.035, "slab_gap_eV": 3.794, "highest_filled_state_shares": {"Si": 0.0, "O": 0.94, "Hf": 0.06, "Ca": 0.0, "Sm": 0.0}, "lowest_empty_state_shares": {"Si": 0.21, "O": 0.67, "Hf": 0.01, "Ca": 0.09, "Sm": 0.01}, "threshold_shift_V": -1.83, "largest_force_left_eV_per_angstrom": 0.863, "dopants": {"Ca": {"effective_coordination_number": 4.36, "oxygen_bond_angstrom": 2.324, "share_of_its_oxygens_on_Si": 0.63, "share_of_its_oxygens_on_Hf": 0.42}, "Sm": {"effective_coordination_number": 5.77, "oxygen_bond_angstrom": 2.347, "share_of_its_oxygens_on_Si": 0.42, "share_of_its_oxygens_on_Hf": 0.74}}, "Si_O_Si_bridges": 40, "oxygens_on_one_Si": 16, "O_O_bonds": 0}, "structure_from_the_learned_potentials": {"cell_angstrom": [10.5, 10.5, 29.0], "elements": "Si O O Si O O Si O O O O O O O O O O O Si Si O Si O O O O Si Si O O Si O O Si Si O Si O Si Si O O O O Si Si O O O O O O O Si Si O O O Si Si Si O O Si O O O Si O O O Si O O O O Hf O O O O Hf O O O O Hf O O O O O O Hf O Hf O O Hf O O O O Hf Hf Hf Hf Hf O Hf Hf Hf Hf O Hf Hf Hf O Hf O O O O Hf O Hf O O O O O O O O O O Hf O O Hf O Hf O O O O Ca Sm Ca Ca Sm O Ca O O Sm O O Sm O O O", "tags": "001001101000110110010000100110111011001001111000011011011100100101110101111211211112112222121222212212221121211121221122111221112212122211222112111111111111111111", "positions_angstrom": [[9.808, 4.388, 6.109], [6.827, 3.411, 7.903], [8.213, 6.181, 12.048], [0.954, 9.727, 6.557], [6.502, 7.398, 5.561], [4.903, 6.716, 10.066], [2.968, 4.474, 9.261], [2.878, 5.903, 8.465], [9.548, 9.529, 11.955], [0.759, 0.532, 5.571], [5.803, 4.938, 6.113], [9.678, 7.114, 7.565], [5.176, 5.73, 12.553], [2.277, 9.672, 11.337], [9.866, 4.404, 7.724], [9.105, 0.344, 9.678], [8.986, 1.606, 12.06], [4.779, 7.23, 7.398], [6.358, 0.833, 6.545], [1.067, 1.496, 16.163], [8.28, 4.0, 5.715], [10.03, 7.358, 6.001], [0.396, 3.266, 5.617], [7.738, 0.859, 7.443], [6.028, 4.352, 10.41], [0.888, 8.255, 5.876], [6.811, 3.658, 6.307], [3.293, 9.769, 10.136], [1.445, 8.394, 13.986], [4.859, 0.7, 7.261], [10.444, 4.234, 9.236], [4.538, 3.969, 14.59], [5.178, 1.27, 12.286], [3.263, 0.778, 7.695], [5.81, 3.307, 9.176], [3.383, 4.745, 10.825], [3.914, 7.117, 8.741], [10.159, 9.804, 7.579], [5.741, 0.675, 10.906], [6.037, 6.415, 6.756], [4.265, 3.652, 8.722], [9.616, 7.591, 14.798], [5.972, 1.791, 9.77], [1.526, 3.836, 9.102], [8.764, 0.238, 11.241], [0.844, 1.93, 6.422], [7.196, 6.24, 7.915], [6.655, 10.052, 5.564], [10.175, 5.834, 5.435], [9.838, 4.066, 12.479], [0.268, 6.55, 12.574], [2.39, 1.992, 6.985], [3.101, 8.421, 9.211], [10.173, 2.695, 11.675], [7.415, 8.677, 5.958], [9.792, 3.036, 10.094], [10.254, 5.543, 10.255], [3.126, 0.684, 9.301], [9.21, 0.554, 8.09], [8.287, 7.394, 8.333], [9.628, 5.549, 11.871], [6.299, 2.237, 5.7], [8.869, 8.301, 5.314], [5.116, 5.454, 14.218], [10.222, 1.77, 7.621], [8.525, 7.792, 9.847], [4.908, 9.844, 10.473], [4.884, 5.348, 11.029], [7.6, 8.695, 7.6], [7.149, 10.436, 11.419], [2.43, 9.941, 7.225], [0.572, 7.032, 14.161], [6.339, 1.868, 15.24], [5.823, 7.951, 19.334], [6.305, 2.72, 19.569], [6.229, 8.992, 23.675], [6.213, 4.239, 18.165], [7.689, 0.575, 17.762], [2.73, 8.994, 23.677], [1.29, 5.577, 17.802], [6.19, 5.356, 19.934], [1.12, 6.6, 19.545], [2.984, 7.85, 19.457], [4.475, 6.589, 21.673], [4.231, 0.488, 14.682], [4.45, 5.542, 17.719], [4.474, 2.591, 23.249], [9.727, 6.553, 23.634], [0.977, 9.314, 21.864], [2.727, 3.74, 23.686], [2.703, 2.503, 19.464], [6.225, 1.298, 23.62], [4.83, 2.758, 17.557], [2.728, 10.429, 22.143], [0.969, 1.343, 21.664], [6.229, 10.429, 22.147], [4.473, 1.338, 21.663], [6.519, 5.816, 14.857], [9.728, 10.433, 22.15], [9.729, 8.996, 23.682], [9.8, 5.704, 19.864], [4.478, 9.312, 21.858], [7.978, 1.342, 21.668], [4.479, 7.845, 23.253], [8.12, 1.636, 16.186], [4.339, 2.352, 15.7], [0.975, 2.591, 23.254], [2.284, 9.344, 18.356], [6.222, 3.74, 23.677], [0.951, 1.551, 19.591], [6.246, 9.481, 18.146], [8.086, 1.514, 19.58], [7.98, 7.845, 23.254], [6.319, 0.167, 19.966], [6.225, 5.18, 22.153], [2.726, 5.18, 22.159], [4.42, 6.494, 19.575], [9.692, 0.274, 20.067], [0.978, 7.847, 23.259], [9.725, 1.301, 23.624], [2.797, 8.047, 16.723], [1.22, 0.67, 17.618], [0.623, 8.346, 18.718], [9.727, 5.183, 22.16], [7.98, 6.591, 21.672], [2.703, 6.089, 16.497], [7.67, 5.72, 17.65], [2.486, 0.025, 20.008], [7.978, 4.065, 21.867], [7.981, 9.314, 21.861], [2.743, 5.406, 20.121], [2.728, 6.552, 23.63], [7.968, 8.428, 17.857], [2.723, 1.298, 23.615], [0.976, 4.067, 21.872], [6.23, 6.55, 23.624], [6.18, 0.326, 13.834], [8.132, 0.135, 14.644], [4.473, 4.062, 21.862], [7.975, 2.594, 23.254], [9.725, 3.742, 23.686], [4.462, 1.57, 19.395], [9.787, 2.683, 19.239], [0.973, 6.594, 21.676], [1.259, 5.914, 15.078], [5.769, 8.955, 13.485], [0.245, 8.088, 10.66], [7.928, 6.964, 19.44], [9.741, 4.378, 17.782], [2.52, 0.849, 12.928], [7.6, 7.282, 16.008], [3.981, 6.479, 14.814], [6.904, 7.815, 11.6], [2.343, 2.479, 15.976], [4.321, 0.001, 18.069], [4.063, 8.689, 14.973], [7.744, 3.221, 17.299], [5.817, 8.729, 16.283], [10.07, 9.684, 14.11], [10.098, 2.23, 16.208], [1.086, 2.09, 11.976], [1.078, 0.502, 14.88]]}, "structure_after_r2SCAN": {"cell_angstrom": [10.5, 10.5, 29.0], "elements": "Si O O Si O O Si O O O O O O O O O O O Si Si O Si O O O O Si Si O O Si O O Si Si O Si O Si Si O O O O Si Si O O O O O O O Si Si O O O Si Si Si O O Si O O O Si O O O Si O O O O Hf O O O O Hf O O O O Hf O O O O O O Hf O Hf O O Hf O O O O Hf Hf Hf Hf Hf O Hf Hf Hf Hf O Hf Hf Hf O Hf O O O O Hf O Hf O O O O O O O O O O Hf O O Hf O Hf O O O O Ca Sm Ca Ca Sm O Ca O O Sm O O Sm O O O", "tags": "001001101000110110010000100110111011001001111000011011011100100101110101111211211112112222121222212212221121211121221122111221112212122211222112111111111111111111", "positions_angstrom": [[9.808, 4.388, 6.109], [6.827, 3.411, 7.903], [7.931, 6.119, 11.934], [0.954, 9.727, 6.557], [6.502, 7.398, 5.561], [4.935, 6.677, 10.005], [2.964, 4.474, 9.27], [2.878, 5.903, 8.465], [9.683, 9.427, 11.798], [0.759, 0.532, 5.571], [5.803, 4.938, 6.113], [9.678, 7.114, 7.565], [5.253, 5.792, 12.491], [2.907, 9.904, 11.685], [9.866, 4.404, 7.724], [9.211, 0.375, 9.647], [9.101, 1.421, 12.08], [4.779, 7.23, 7.398], [6.358, 0.833, 6.545], [1.146, 1.582, 15.624], [8.28, 4.0, 5.715], [10.03, 7.358, 6.001], [0.396, 3.266, 5.617], [7.738, 0.859, 7.443], [6.046, 4.304, 10.404], [0.888, 8.255, 5.876], [6.811, 3.658, 6.307], [3.484, 9.792, 10.197], [1.226, 8.361, 13.465], [4.859, 0.7, 7.261], [10.39, 4.178, 9.235], [4.328, 4.056, 14.317], [5.297, 1.175, 12.132], [3.263, 0.778, 7.695], [5.814, 3.279, 9.167], [3.42, 4.737, 10.826], [3.914, 7.117, 8.741], [10.159, 9.804, 7.579], [5.913, 0.596, 10.796], [6.037, 6.415, 6.756], [4.265, 3.652, 8.722], [9.445, 7.828, 14.511], [6.047, 1.764, 9.682], [1.5, 3.859, 9.152], [8.846, 0.112, 11.166], [0.844, 1.93, 6.422], [7.196, 6.24, 7.915], [6.655, 10.052, 5.564], [10.175, 5.834, 5.435], [9.464, 3.967, 12.423], [-0.005, 6.399, 12.474], [2.39, 1.992, 6.985], [3.09, 8.397, 9.355], [10.068, 2.684, 11.636], [7.415, 8.677, 5.958], [9.698, 2.972, 10.044], [10.068, 5.458, 10.225], [3.116, 0.655, 9.312], [9.21, 0.554, 8.09], [8.287, 7.394, 8.333], [9.332, 5.455, 11.798], [6.299, 2.237, 5.7], [8.869, 8.301, 5.314], [4.915, 5.546, 14.118], [10.222, 1.77, 7.621], [8.534, 7.78, 9.833], [5.135, 9.8, 10.142], [4.94, 5.339, 11.007], [7.6, 8.695, 7.6], [7.272, 10.292, 11.218], [2.43, 9.941, 7.225], [0.312, 7.109, 13.94], [6.271, 2.094, 14.916], [5.794, 8.677, 18.813], [6.557, 3.442, 18.94], [6.29, 9.604, 23.196], [6.352, 4.952, 17.475], [7.758, 1.203, 17.325], [2.792, 9.606, 23.197], [1.358, 5.958, 17.501], [6.265, 6.022, 19.368], [1.173, 7.074, 19.136], [2.94, 8.389, 18.914], [4.536, 7.201, 21.193], [4.079, 0.764, 14.39], [4.482, 6.271, 17.254], [4.535, 3.203, 22.769], [9.788, 7.165, 23.154], [1.038, 9.925, 21.384], [2.788, 4.351, 23.207], [2.8, 3.066, 19.046], [6.286, 1.91, 23.14], [4.806, 3.609, 17.184], [2.789, 11.04, 21.664], [1.031, 1.955, 21.184], [6.29, 11.041, 21.667], [4.534, 1.95, 21.184], [6.162, 5.803, 15.116], [9.79, 11.045, 21.67], [9.79, 9.608, 23.202], [9.84, 6.223, 19.441], [4.539, 9.923, 21.378], [8.039, 1.954, 21.188], [4.54, 8.457, 22.774], [8.119, 2.092, 15.643], [4.318, 2.472, 15.605], [1.036, 3.203, 22.774], [2.039, 9.786, 17.866], [6.283, 4.352, 23.197], [1.071, 2.129, 19.116], [6.221, 10.197, 17.629], [8.22, 2.141, 19.097], [8.041, 8.457, 22.775], [6.291, 0.868, 19.459], [6.287, 5.791, 21.673], [2.787, 5.792, 21.68], [4.505, 7.134, 19.108], [9.766, 0.869, 19.6], [1.039, 8.459, 22.779], [9.786, 1.912, 23.145], [2.614, 8.502, 16.223], [1.134, 1.139, 17.208], [0.452, 8.773, 18.272], [9.788, 5.795, 21.68], [8.042, 7.203, 21.192], [2.698, 6.535, 16.176], [7.827, 6.38, 17.155], [2.443, 0.5, 19.454], [8.039, 4.677, 21.387], [8.042, 9.926, 21.382], [2.859, 5.987, 19.666], [2.789, 7.164, 23.15], [7.824, 9.097, 17.194], [2.784, 1.91, 23.135], [1.038, 4.678, 21.392], [6.292, 7.161, 23.145], [6.02, 0.155, 13.997], [7.963, 0.108, 14.528], [4.534, 4.674, 21.382], [8.037, 3.205, 22.774], [9.786, 4.354, 23.206], [4.679, 2.371, 18.921], [9.884, 3.239, 18.618], [1.034, 7.206, 21.196], [1.03, 6.114, 14.954], [5.666, 8.872, 13.18], [0.176, 7.839, 10.648], [8.053, 7.697, 18.934], [9.783, 5.066, 17.275], [2.98, 1.722, 12.588], [7.291, 7.836, 15.408], [3.772, 6.709, 14.389], [6.767, 7.901, 11.425], [2.279, 2.673, 15.408], [4.475, 1.065, 17.338], [3.285, 9.074, 14.101], [7.902, 3.824, 16.532], [5.639, 9.555, 15.726], [10.084, 10.046, 13.956], [10.114, 1.902, 15.196], [1.069, 2.325, 11.87], [1.514, 0.298, 14.706]]}, "notes_on_the_results": {"known_limit": "Where our DFT code holds a lanthanide's 4f shell in the core, it uses pslibrary's PAW files with an added f projector. That projector was set by agreement with VASP, so a repeat in VASP isn't wholly independent. "}, "run_times": ["melt and quench of 2 cells with the learned potential PET-MAD, 64 runs (162 atoms): 2,143 to 5,808 s each on 4 vCPUs (AMD EPYC, Intel Xeon).", "r²SCAN relaxation in our DFT code, 128 runs (162 atoms): 126 to 911 s each on 16 vCPUs (AMD EPYC, Intel Xeon).", "HSE06 single point in our DFT code, 4 runs (162 atoms): 661 to 1,191 s each on 16 vCPUs (AMD EPYC, Intel Xeon)."]}